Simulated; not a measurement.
{"formula": "HgCrF6", "space_group": "P-1", "property": "relaxed structure and formation energy", "method": {"name": "r²SCAN+U (U = 1 eV on Cr)", "program": "dft", "known_error": "On oxides and halides with a U in our tests, it missed measured formation enthalpies by 0.03 eV per atom and volumes by 1% on average. Its competing phases and elements may have used any of our builds. Put on one zero, their energies agreed within 0.13 meV per atom in nine of ten, but about one magnetic run in fifty ended in another state."}, "notes": ["The values with spin–orbit coupling rest on a further run, with no atom moved and the spins started along c. All the others leave it out.", "The hull is built from a list of measured and predicted phases of these elements, in the same method. Most of those were relaxed by a learned potential and then loosely by DFT, which in a few left the potential's cell as it was.", "The energies of the metals with a U, and of O₂, F₂ and Cl₂, each have a shift that is fitted to measured formation enthalpies.", "In our tests on fluorides of Cr and Co, the method favoured the metal's higher valence by about 0.2 eV per metal atom, which bears on the energy above the hull.", "A label such as F1 counts that element's sites, in the structure's order.", "The formation energy is relative to solid Hg, Cr's fitted energy and F₂'s fitted energy.", "In our tests on five chlorides and bromides, the gap in r²SCAN with a U was up to 1.5 eV too narrow. We have tested no fluoride, whose gap may be several eV too narrow.", "r²SCAN+U can choose the wrong magnetic order, or give one to a crystal that really has none.", "With a U, an order of the d orbitals can distort a crystal far more than it really does."], "caution": "Some of these results are doubtful; see the notes after them.", "values": {"formation_energy_eV_per_atom": -2.266, "energy_above_hull_meV_per_atom": 0, "band_gap_eV": 1.04, "gap_is_direct": false, "least_direct_gap_eV": 1.14, "density_g_per_cm3": 5.59, "volume_Å3_per_atom": 13.61, "magnetic_order": "ferromagnetic", "kind_of_order_is_decided_in_this_method": true, "net_moment_μB_per_formula_unit": 2.0, "formation_energy_with_spin_orbit_eV_per_atom": -2.258, "band_gap_with_spin_orbit_eV": 1.01, "dimensions_of_bonding": 3, "is_polar": false, "nearest_neighbours_Å": {"Cr–F": 1.8, "Hg–F": 2.18}, "neighbours": {"Hg": "6 F (2 at 2.18, 2 at 2.37 and 2 at 2.39 Å) [HgF₆ octahedron]", "Cr": "6 F (4 at 1.80 and 2 at 1.88 Å) [CrF₆ octahedron]", "F1": "1 Cr at 1.80 Å and 1 Hg at 2.37 Å (Cr–F–Hg 135°)", "F2": "1 Cr at 1.88 Å and 1 Hg at 2.18 Å (Cr–F–Hg 131°)", "F3": "1 Cr at 1.80 Å and 1 Hg at 2.39 Å (Cr–F–Hg 134°)"}, "shortest_distances_of_other_pairs_Å": {"Hg–Cr": 3.7}, "lowest_mixture_of_other_formulas": [{"formula": "CrF4", "space_group": "C2/c", "share_of_atoms": 0.625, "formation_energy_eV_per_atom": -2.607, "structure_is_from": "the Materials Project"}, {"formula": "HgF2", "space_group": "Fm-3m", "share_of_atoms": 0.375, "formation_energy_eV_per_atom": -1.628, "structure_is_from": "the Materials Project"}], "energy_above_that_mixture_meV_per_atom": -26}, "measured": ["Measured at an unlisted temperature, in space group R-3: a = 5.128 Å and c = 14.265 Å (Siebert and Hoppe, Zeitschrift für anorganische und allgemeine Chemie 391, 126, 1972; COD 1525284). The relaxed volume is 0.5% larger. The relaxed crystal is less symmetric than the measured one: its cell's shape differs by strains of up to 3.1%, and its atoms are displaced by up to 0.18 Å.", "Measured on CrHgF6 (R-3): volume 13.54 Å³/atom (diffraction)."], "structure": {"cell": {"a": 5.074, "b": 5.075, "c": 5.599, "alpha": 92.51, "beta": 115.59, "gamma": 118.21}, "sites": [["Hg", "1a", 0, 0, 0], ["Cr", "1g", 0, 0.5, 0.5], ["F", "2i", 0.1583, 0.2928, 0.7132], ["F", "2i", 0.1578, 0.434, 0.2692], ["F", "2i", 0.4157, 0.8649, 0.7191]], "relaxed_in": "r²SCAN+U (U = 1 eV on Cr)", "before_relaxation": {"source": "a measured one from the Crystallography Open Database", "space_group": "R-3", "cell": {"a": 5.128, "c": 14.265}, "sites": [["Hg", "3a", 0, 0, 0], ["Cr", "3b", 0, 0, 0.5], ["F", "18f", 0, 0.31, 0.4285]]}}, "notes_on_the_results": {"notes": ["A learned potential took the first steps in at least one of the crystal's relaxations, and DFT finished the one that gave this structure. No distortion of lower symmetry was looked for, except any that an order of spins or orbitals brings, so the crystal may be unstable against one.", "The crystal's relaxation began in space group R-3 with 8 atoms in the primitive cell, and didn't keep that symmetry.", "Another structure of this formula, a measured one (COD 1525284) in space group R-3, lies 5 meV per atom above the crystal, which counts as a tie, and has nearly the same volume.", "Occupations of the d shells' natural orbitals, out of 1 for each spin, with U = 1 eV on Cr: Cr, majority 0.96 × 2, 0.37, 0.30, 0.29 and minority 0.30, 0.27, 0.19, 0.14 × 2.", "The electrons with a U may settle in several states, and this is the lowest that a search found in this cell. The orbitals with a U have less symmetry than the starting structure, and the atoms were free to follow.", "The band gap is indirect, from Γ to the zone-boundary point k = (0.5, 0, −0.5). Both edges of the gap belong to the majority spin. The least direct gap within one spin lies at Γ. Here k is in the reciprocal axes of the conventional cell."]}, "run_times": {"relaxation_and_ground_state": ["r²SCAN+U single point, 17 runs: from 6 s (8 atoms, 98 k-points, spin-polarised) to 22 s (8 atoms, 100 k-points, spin-polarised) on 4 vCPUs, summing to 3.7 min.", "r²SCAN+U single point, 19 runs (spin-polarised): from 6 s (8 atoms, 100 k-points, light settings) to 27 s (16 atoms, 256 k-points) on 16 vCPUs, summing to 3.9 min.", "r²SCAN+U search for the lowest filling of the orbitals, 4 runs (spin-polarised, light settings): from 11 s (16 atoms, 18 k-points) to 42 s (8 atoms, 3×3×3 k-mesh) on 4 vCPUs, summing to 1.8 min.", "r²SCAN+U search for the lowest filling of the orbitals (8 atoms, 3×3×3 k-mesh, spin-polarised, light settings): 6 s on 16 vCPUs (Intel Xeon).", "r²SCAN+U relaxation, 2 runs (8 atoms, 98 k-points, spin-polarised): 14 s (8 steps) and 38 s (10 steps) on 4 vCPUs (AMD EPYC).", "r²SCAN+U relaxation, 7 runs (spin-polarised): from 8 s (8 atoms, 196 k-points, 2 steps) to 91 s (32 atoms, 96 k-points, 2 steps) on 16 vCPUs, summing to 5.0 min.", "r²SCAN+U single point (8 atoms, 98 k-points, spin-polarised): 13 s on 4 vCPUs (Intel Xeon).", "r²SCAN+U single point with band energies, 3 runs (8 atoms, spin-polarised): from 10 s (60 k-points, bands at 17 k-points) to 33 s (384 k-points, bands at 15 k-points) on 16 vCPUs (Intel Xeon), summing to 57 s.", "r²SCAN+U+SOC single point with band energies (8 atoms, 60 k-points, bands at 17 k-points): 50 s on 16 vCPUs (Intel Xeon).", "Together these used 3.3 vCPU-hours."]}}